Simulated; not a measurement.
{"formula": "PbMg3Cl8", "space_group": "R-3m", "property": "band gap", "method": {"name": "HSE06, without phonons or spin–orbit coupling, but for the values that name the coupling", "program": "dft", "known_error": "In our tests on ten halides of Tl or Pb, HSE06 without spin–orbit coupling missed the measured gap by 0.3 eV on average, either way."}, "notes": ["HSE06's band edges were sought on its k-mesh, at points where the ground state's bands lie at or near their edges, and where its own levels pointed to a narrower gap. So a place that symmetry doesn't fix is usually taken from those bands, and is only rough.", "The change that spin–orbit coupling makes to the gap is from HSE06 made self-consistent with it.", "In our tests on five halides of Tl or Pb, HSE06's gap with the coupling was 0.4 to 1.0 eV narrower than the measured one.", "Coordinates of k are in the reciprocal axes of the conventional cell."], "structure": {"cell": {"a": 7.672, "c": 17.321}, "sites": [["Pb", "3a", 0, 0, 0], ["Mg", "9e", 0.5, 0, 0], ["Cl", "6c", 0, 0, 0.2538], ["Cl", "18h", 0.1485, 0.8515, 0.587]], "relaxed_in": "r²SCAN+rVV10", "starting_structure": "a calculated one from the Alexandria database"}, "values": {"band_gap_eV": 4.82, "gap_type": "indirect", "valence_top_at": "near k = (0.37, 0.37, 0)", "conduction_bottom_at": "Γ", "least_direct_gap_eV": 5.32, "least_direct_gap_at": "zone-boundary point k = (0.5, 0, 0.5)", "band_gap_with_spin_orbit_eV": 4.2, "least_direct_gap_with_spin_orbit_eV": 4.67}, "ground_state": {"method": "r²SCAN+rVV10", "program": "dft", "energy_above_hull_meV_per_atom": 71, "band_gap_eV": 4.21, "band_gap_with_spin_orbit_eV": 3.61, "magnetic_order": "none"}, "notes_on_the_results": {"notes": ["The remaining notes are on the crystal's structure and ground state.", "The crystal's relaxation began in space group C2/m with 12 atoms in the primitive cell, and ended within 0.03 Å of the higher symmetry of space group R-3m."]}, "run_times": {"this_property": ["HSE06 single point with band energies, 2 runs (12 atoms): 20 s (16 k-points, bands at 2 k-points) and 23 s (3×3×3 k-mesh, bands at 9 k-points) on 16 vCPUs (Intel Xeon).", "HSE06+SOC single point with band energies (12 atoms, 16 k-points, bands at 2 k-points): 52 s on 16 vCPUs (AMD EPYC).", "Together these used 25 vCPU-minutes."]}}